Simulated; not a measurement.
{"formula": "Cu3Ge", "space_group": "Pmmn", "property": "thermal expansion", "method": {"name": "the quasi-harmonic approximation to first order (Grüneisen's relation), by finite displacements in r²SCAN", "program": "The DFT code for the forces and stresses, with our own scripts for the phonons and their sums", "known_error": "In our test of r²SCAN on 24 metals, mostly elements, the mean coefficient near 300 K was typically 10% from the measured one, and nine in ten were within 27%, while along an axis r²SCAN and PBEsol differed by up to 7 × 10⁻⁶/K in seven metals, and by 17 in a layered one."}, "notes": ["The phonons are frozen waves at 9 special wavevectors, in supercells of up to 32 atoms, with the crystal pulled and pushed by up to 0.8%.", "The modes and the stiffness are kept as at 0 K, so above 300 K a real crystal's coefficient usually rises further than these do.", "The full quasi-harmonic approximation, which lets the crystal soften as it swells, is no surer than the first order. Here the full approximation takes each frequency as a straight line in the strain. In our test on seven cubic crystals, a fifth to a third of its rise over the first-order value came from that simplification.", "The listed modes are at the volume of 0 K, and their Grüneisen parameters are for pressure from all sides. A single mode's is less sure than a group's, above all at a low frequency.", "In a metal the axes are much less sure than their mean.", "Left out are defects, melting and other changes of phase, and any anharmonicity beyond the modes' shift with strain.", "In our test the first-order coefficient in plain r²SCAN was 15% too low for Ti, and 11% for Cu.", "A mean coefficient is over the directions, and at one temperature unless a range is named. The bulk moduli are Reuss's bound. Those at 0 and 300 K are the static lattice's at those temperatures' volumes, so they have only the softening that comes from swelling. The modes are grouped by frequency, and their Grüneisen parameters are weighted by heat capacity. Those, the thermal pressures and any compliances are at the volume of 0 K with zero-point motion, and the mean coefficient is the thermal pressure over three times the modulus there.", "Wavevectors q are in the reciprocal axes of the conventional cell."], "caution": "Some of these results are doubtful; see the notes after them.", "structure": {"origin_choice": 2, "cell": {"a": 4.173, "b": 5.237, "c": 4.527}, "sites": [["Cu", "2a", 0.25, 0.25, 0.1648], ["Cu", "4e", 0.25, 0.0014, 0.6638], ["Ge", "2b", 0.25, 0.75, 0.1755]], "relaxed_in": "r²SCAN", "starting_structure": "a calculated one from the Materials Project"}, "values": {"mean_linear_expansion_at_300_K_1e-6_per_K": 18.9, "expansion_by_axis_at_300_K_1e-6_per_K": {"a": 15.3, "b": 21, "c": 20}, "thermal_pressure_by_axis_at_300_K_MPa_per_K": {"a": 7.8, "b": 8.0, "c": 8.0}, "compliances_at_0_K_per_TPa": {"S11": 6.82, "S22": 7.94, "S33": 8.09, "S12": -2.29, "S13": -2.44, "S23": -3.1}, "mean_linear_expansion_by_temperature_1e-6_per_K": {"100 K": 13.9, "200 K": 18.0, "300 K": 18.9, "400 K": 19.3, "500 K": 19.5, "700 K": 19.7, "1000 K": null, "1300 K": null}, "mean_linear_expansion_from_300_to_1000_K_1e-6_per_K": null, "fully_quasi_harmonic_expansion_at_300_K_1e-6_per_K": 22, "electrons_part_of_expansion_1e-6_per_K": 0.1, "mean_gruneisen_parameter_at_300_K": 2.47, "mean_frequency_by_third_of_the_modes_cm-1": {"lowest": 95, "middle": 139, "highest": 198}, "gruneisen_parameter_by_third_of_the_modes": {"lowest": 2.5, "middle": 2.5, "highest": 2.5}, "part_of_mean_expansion_by_third_of_the_modes_1e-6_per_K": {"lowest": 6.6, "middle": 6.2, "highest": 6.1}, "thermal_pressure_at_300_K_MPa_per_K": 7.9, "zero_point_swelling_percent_of_volume": 0.61, "volume_at_300_K_Å3_per_atom": 12.6, "density_at_300_K_g_per_cm3": 8.68, "static_bulk_modulus_GPa": 143, "bulk_modulus_at_0_K_GPa": 140, "bulk_modulus_at_300_K_GPa": 132, "heat_capacity_at_constant_pressure_at_300_K_J_per_K_mol_atoms": 25.1, "specific_heat_at_300_K_J_per_g_K": 0.381, "electrons_part_of_heat_capacity_J_per_K_mol_atoms": 0.2, "calculated_wavevectors": [{"at": "q = (0, 1/4, 0)", "percent_of_zone": 6.2, "modes_as_cm-1_and_gruneisen_parameter": [[36, 2.3], [38, 1.9], [72, 2.5], [89, 3.0], [91, 2.4], [109, 2.6], [119, 2.0], [121, 2.6], [124, 2.2], [132, 2.2], [136, 2.8], [140, 2.3], [150, 2.8], [151, 2.5], [157, 2.8], [164, 2.8], [171, 2.41], [176, 2.66], [177, 2.34], [184, 2.5], [192, 2.55], [202, 2.29], [205, 2.6], [234, 2.32]]}, {"at": "q = (0, 1/4, 1/4)", "percent_of_zone": 12.5, "modes_as_cm-1_and_gruneisen_parameter": [[50, 2.5], [52, 2.3], [85, 3.0], [95, 2.5], [103, 2.4], [103, 2.5], [111, 2.1], [113, 2.7], [124, 2.3], [126, 2.2], [129, 2.6], [137, 2.5], [148, 2.4], [157, 2.6], [166, 2.4], [168, 2.7], [174, 2.68], [180, 2.61], [184, 2.45], [189, 2.57], [195, 2.53], [199, 2.25], [202, 2.53], [228, 2.32]]}, {"at": "q = (0, 1/4, 1/2)", "percent_of_zone": 6.2, "modes_as_cm-1_and_gruneisen_parameter": [[68, 2.9], [71, 3.2], [82, 2.5], [90, 1.9], [96, 2.5], [105, 2.4], [108, 2.0], [118, 2.7], [119, 2.0], [133, 2.2], [138, 2.6], [145, 2.6], [156, 2.7], [158, 2.5], [165, 2.6], [167, 2.3], [179, 2.48], [181, 2.53], [184, 2.56], [187, 2.33], [200, 2.62], [204, 2.53], [210, 2.36], [213, 2.27]]}, {"at": "q = (1/4, 1/4, 0)", "percent_of_zone": 12.5, "modes_as_cm-1_and_gruneisen_parameter": [[54, 2.3], [55, 2.7], [94, 2.4], [96, 2.8], [103, 2.7], [109, 2.2], [113, 2.3], [115, 2.4], [118, 2.7], [121, 2.5], [131, 2.3], [133, 2.2], [141, 2.7], [143, 2.4], [149, 2.7], [162, 2.5], [174, 2.64], [180, 2.66], [188, 2.58], [189, 2.51], [200, 2.53], [207, 2.36], [214, 2.54], [220, 2.28]]}, {"at": "q = (1/4, 1/4, 1/4)", "percent_of_zone": 25.0, "modes_as_cm-1_and_gruneisen_parameter": [[65, 2.4], [68, 2.7], [91, 2.7], [98, 2.5], [104, 2.6], [110, 2.6], [112, 2.4], [120, 2.3], [123, 2.3], [125, 2.6], [129, 2.5], [137, 2.4], [139, 2.5], [145, 2.2], [149, 2.6], [157, 2.5], [167, 2.5], [185, 2.63], [193, 2.59], [194, 2.49], [205, 2.53], [210, 2.47], [212, 2.39], [216, 2.27]]}, {"at": "q = (1/4, 1/4, 1/2)", "percent_of_zone": 12.5, "modes_as_cm-1_and_gruneisen_parameter": [[79, 3.1], [89, 2.5], [89, 2.4], [91, 2.3], [102, 2.6], [107, 2.6], [110, 2.2], [119, 2.7], [121, 2.1], [128, 2.4], [133, 2.5], [138, 2.5], [143, 2.5], [147, 2.6], [155, 2.5], [159, 2.5], [170, 2.43], [174, 2.29], [193, 2.66], [198, 2.52], [208, 2.34], [210, 2.41], [212, 2.43], [216, 2.48]]}, {"at": "q = (1/2, 1/4, 0)", "percent_of_zone": 6.2, "modes_as_cm-1_and_gruneisen_parameter": [[85, 2.7], [85, 2.7], [87, 2.1], [87, 2.1], [100, 2.7], [100, 2.7], [106, 2.3], [106, 2.3], [127, 2.5], [127, 2.5], [128, 2.3], [128, 2.3], [145, 2.4], [145, 2.4], [163, 2.7], [163, 2.7], [177, 2.39], [177, 2.39], [199, 2.44], [199, 2.44], [206, 2.34], [206, 2.34], [217, 2.45], [217, 2.45]]}, {"at": "q = (1/2, 1/4, 1/4)", "percent_of_zone": 12.5, "modes_as_cm-1_and_gruneisen_parameter": [[89, 2.7], [89, 2.7], [94, 2.7], [94, 2.7], [101, 2.7], [101, 2.7], [112, 2.3], [112, 2.3], [122, 2.3], [122, 2.3], [130, 2.4], [130, 2.4], [139, 2.4], [139, 2.4], [153, 2.5], [153, 2.5], [182, 2.32], [182, 2.32], [201, 2.53], [201, 2.53], [211, 2.4], [211, 2.4], [214, 2.4], [214, 2.4]]}, {"at": "q = (1/2, 1/4, 1/2)", "percent_of_zone": 6.2, "modes_as_cm-1_and_gruneisen_parameter": [[91, 3.0], [91, 3.0], [100, 2.5], [100, 2.5], [107, 3.0], [107, 3.0], [117, 2.6], [117, 2.6], [119, 2.4], [119, 2.4], [124, 2.3], [124, 2.3], [130, 2.4], [130, 2.4], [140, 2.3], [140, 2.3], [193, 2.48], [193, 2.48], [197, 2.28], [197, 2.28], [211, 2.48], [211, 2.48], [217, 2.42], [217, 2.42]]}]}, "ground_state": {"method": "r²SCAN", "program": "dft", "energy_above_hull_meV_per_atom": 15, "magnetic_order": "none"}, "notes_on_the_results": {"notes": ["As a check, a set that samples the zone more coarsely (4 special wavevectors, in supercells of up to 32 atoms) gives a mean coefficient of 18.8 × 10⁻⁶/K and a mean Grüneisen parameter of 2.45. Along an axis the two sets' coefficients differ by up to 1.7 × 10⁻⁶/K. Both sets were chosen by the learned potentials PET-OMAD and PET-MAD, which give 27.3 and 24.6 × 10⁻⁶/K for the mean coefficient, on structures that the potentials relaxed and DFT didn't.", "By 1000 K its length along an axis has changed by over 1.7%, beyond which this first-order theory isn't trusted. At face value, and if the crystal stays solid, its mean coefficients in 10⁻⁶/K are 19.8 at 1000 K, 19.9 at 1300 K and an average of 19.6 from 300 to 1000 K, none of which is counted as a result.", "In the coarser set of wavevectors, the Grüneisen parameters of the groups of modes differ by up to 0.09, and their mean frequencies by up to 1%.", "No mode at these wavevectors has a negative Grüneisen parameter.", "In DFT the crystal has no imaginary mode at the wavevectors that were calculated for these numbers, near the volume that zero-point motion gives it. The electrons are smeared by 0.25 eV, which can hide an instability that comes from states near the Fermi level. The crystal is stable throughout the zone in the learned potentials PET-OMAD, PET-MAD and PET-OMat, on structures that the potentials relaxed and DFT didn't.", "A separate calculation of its harmonic spectrum, by frozen waves, found no imaginary mode at its own wavevectors."]}, "run_times": {"this_property": ["The learned potential PET-OMAD, relaxation, and quasi-harmonic phonons in supercells (8-atom unit cell): 2.0 min on 4 vCPUs (AMD EPYC).", "The learned potential PET-MAD, relaxation, and quasi-harmonic phonons in supercells (8-atom unit cell): 3.6 min on 4 vCPUs (AMD EPYC).", "The learned potential PET-OMat, relaxation, and quasi-harmonic phonons in supercells (8-atom unit cell): 1.9 min on 4 vCPUs (AMD EPYC).", "r²SCAN single point, 24 runs (8 atoms, 882 k-points): 20 to 28 s each on 4 vCPUs (AMD EPYC), summing to 10 min.", "r²SCAN single point, 420 runs (32 atoms): from 42 s (64 k-points) to 5.3 min (84 k-points) on 16 vCPUs, summing to 8.6 h.", "Together these used 139 vCPU-hours."]}}